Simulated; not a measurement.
{"formula": "PdCl2", "space_group": "Pnnm", "property": "band gap", "method": {"name": "HSE06, without phonons or spin–orbit coupling, but for the values that name the coupling", "program": "dft", "known_error": "We have no test on such crystals, and in our tests on nine compounds of Pd, Pt or Ir without moments, none an oxide, fluoride or chloride, HSE06 missed the measured gap by 0.3 eV on average, either way."}, "notes": ["HSE06's band edges were sought on its k-mesh, at points where the ground state's bands lie at or near their edges, and where its own levels pointed to a narrower gap. So a place that symmetry doesn't fix is usually taken from those bands, and is only rough.", "Coordinates of k are in the reciprocal axes of the conventional cell.", "The remaining notes are on the crystal's structure and ground state.", "A real form can lie above another if it is made at high pressure or temperature. DFT can also misrank two forms, as r²SCAN puts rutile above anatase, and hcp Co above bcc."], "caution": "The crystal's structure or ground state is in some doubt; see the notes after the results.", "structure": {"cell": {"a": 3.675, "b": 10.851, "c": 3.374}, "sites": [["Pd", "2a", 0, 0, 0], ["Cl", "4g", 0.3325, 0.3654, 0]], "relaxed_in": "r²SCAN+rVV10", "starting_structure": "a measured one from the Crystallography Open Database"}, "values": {"band_gap_eV": 2.33, "gap_type": "indirect", "valence_top_at": "Γ", "conduction_bottom_at": "near k = (0, 0, 0.27)", "least_direct_gap_eV": 2.84, "least_direct_gap_at": "near k = (0.03, 0.03, 0.23)", "band_gap_with_spin_orbit_eV": 2.33}, "ground_state": {"method": "r²SCAN+rVV10", "program": "dft", "energy_above_hull_meV_per_atom": 36, "band_gap_eV": 0.97, "magnetic_order": "none"}, "notes_on_the_results": {"notes": ["Spin–orbit coupling doesn't change the gap in r²SCAN on this structure, and so is taken not to change HSE06's.", "The remaining notes are on the crystal's structure and ground state.", "The crystal lies 36 meV per atom above another structure of this formula, one from the Materials Project in space group P2_1/c."]}, "run_times": {"this_property": ["HSE06 single point with band energies (6 atoms, 120 k-points, bands at 9 k-points): 23 s on 16 vCPUs (Intel Xeon).", "r²SCAN single point, 2 runs (6 atoms): 6 s (72 k-points) and 14 s (300 k-points) on 4 vCPUs (Intel Xeon).", "r²SCAN single point with band energies, 3 runs (6 atoms, 72 k-points): from 11 s (bands at 15 k-points) to 20 s (bands at 111 k-points) on 4 vCPUs (Intel Xeon), summing to 49 s.", "r²SCAN+SOC single point with band energies (6 atoms, 72 k-points, with a search for the band edges over many further k-points): 13 s on 16 vCPUs (Intel Xeon).", "Together these used 14 vCPU-minutes.", "Of these, the runs added for a study of the band edges with spin–orbit coupling (methods run: r²SCAN, r²SCAN+SOC) used 8.1 vCPU-minutes.", "A calculation may also rest on runs that weren't added for it."]}}